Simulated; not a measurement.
{"formula": "LaCuSi", "space_group": "P6_3/mmc", "property": "plasma frequency and Fermi velocity", "method": {"name": "r²SCAN", "program": "Our DFT code and BoltzTraP2 26.3.1", "known_error": "In our tests on 28 metals, its plasma frequencies missed the measured ones by 13% in the median and were mostly too high, most of all in the magnets Fe and FeSn, at 1.7 and 2.6 times the measured."}, "notes": ["BoltzTraP2 interpolated the bands from 312 irreducible k-points. The sums over the Fermi surface are at 300 K, without spin–orbit coupling. The plasma frequency is Drude's, unscreened. All electrons are taken to have one mean free path λ, which isn't calculated. Correlations that make electrons heavier are left out."], "structure": {"cell": {"a": 4.215, "c": 8.389}, "sites": [["La", "2a", 0, 0, 0], ["Cu", "2c", "1/3", "2/3", 0.25], ["Si", "2d", "1/3", "2/3", 0.75]], "relaxed_in": "r²SCAN", "starting_structure": "a measured one from the Crystallography Open Database"}, "values": {"plasma_frequency_eV": 2.35, "rms_fermi_velocity_1e5_m_per_s": 4.01, "resistivity_times_mean_free_path_1e-16_ohm_m2": 39.8, "lowest_plasma_frequency_eV": 1.28, "highest_plasma_frequency_eV": 2.74, "resistivity_times_mean_free_path_along_best_axis_1e-16_ohm_m2": 31.3, "resistivity_times_mean_free_path_along_worst_axis_1e-16_ohm_m2": 86.9}, "ground_state": {"method": "r²SCAN", "program": "our DFT code", "energy_above_hull_meV_per_atom": 0, "magnetic_order": "none"}, "notes_on_the_results": {"notes": ["The plasma frequency is 2.74 eV in the ab plane and 1.28 along c, with a root mean square of 2.35.", "The resistivity times λ is 31.3 × 10⁻¹⁶ Ω m² in the ab plane and 86.9 along c, with a harmonic mean of 39.8.", "The remaining notes are on the crystal's structure and ground state.", "An estimate puts this formula's other structure higher. It rests on a stored DFT result in VASP's r²SCAN, shifted by a fit to the scale of our DFT code's r²SCAN. Only the shift depends on a structure that a learned potential relaxed."]}, "run_times": {"this_property": ["Our DFT code, r²SCAN single point with band energies, 2 runs (6 atoms, 500 k-points): 12 s (bands at 64 k-points) and 18 s (bands at 150 k-points) on 4 vCPUs (Intel Xeon).", "Our DFT code, r²SCAN single point with band energies, 3 runs (6 atoms, 500 k-points): from 6 s (bands at 312 k-points) to 11 s (bands at 320 k-points) on 16 vCPUs, summing to 26 s.", "BoltzTraP2, band interpolation and Boltzmann transport, 3 runs (6 atoms, 7 bands): from 5 s (64 irreducible k-points) to 5 s (312 irreducible k-points) on 4 vCPUs (Intel Xeon), summing to 15 s.", "Together these used 9.9 vCPU-minutes."]}}